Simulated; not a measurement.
{"formula": "Mg2CrTiN4", "space_group": "P2/m", "property": "magnetocrystalline anisotropy and orbital moments", "method": {"name": "r²SCAN with spin–orbit coupling, in the projected form, by second variation, summed by tetrahedra", "program": "dft", "known_error": "On 20 ferromagnetic metals in our tests, given their measured structures and orders, it had the measured easy direction for 16 and the anisotropy constant within a factor of two for 10, but another order can reverse its sign. r²SCAN has no unique form for spins that can tilt. On 60 random magnets with small cells, in the DFT code but with smearing, older PAW data and coarser k-meshes, the spin–orbit part in its multicollinear form, which we trust less, differed from the projected form's by a median of 21%, and had the other sign for 6. In the projected form, second variation came within 10% of self-consistent runs for 56 of the 58 of those that had both."}, "notes": ["The anisotropy field is 2K/M, the magnetic hardness is √(K/μ₀M²), and the bound on the energy product is for a coercivity as large as that field.", "The anisotropy is for 0 K, and includes the dipolar energy. We haven't tested the orbital moments against measurements.", "An element's sites are numbered as they come in the structure.", "The remaining notes are on the crystal's structure and ground state.", "r²SCAN can give a metal moments that are too large, or that the real one lacks, and can choose the wrong order."], "caution": "The crystal's structure or ground state is in some doubt; see the notes after the results.", "structure": {"cell": {"a": 5.102, "b": 2.987, "c": 5.253, "beta": 108.97}, "sites": [["Mg", "1a", 0, 0, 0], ["Mg", "1e", 0.5, 0.5, 0], ["Cr", "1f", 0, 0.5, 0.5], ["Ti", "1g", 0.5, 0, 0.5], ["N", "2m", 0.2395, 0, 0.7267], ["N", "2n", 0.2547, 0.5, 0.2696]], "relaxed_in": "r²SCAN", "starting_structure": "a calculated one from the Alexandria database"}, "values": {"anisotropy_constant_MJ_per_m3": 0.24, "anisotropy_energy_meV_per_magnetic_atom": 0.11, "easy_axis": "[0.19 0 1]", "direction_is_clear_of_the_k_point_error": true, "anisotropy_field_T": 2.0, "magnetic_hardness_parameter": 1.79, "bound_on_the_energy_product_kJ_per_m3": 19, "spin_magnetisation_T": 0.31, "orbital_moments_μB": {"spins along [0.19 0 1]": {"Cr": -0.031, "N1": 0.002}, "spins along b": {"Cr": -0.021, "N1": 0.003}}}, "ground_state": {"method": "r²SCAN", "program": "dft", "energy_above_hull_meV_per_atom": 24, "magnetic_order": "ferromagnetic", "kind_of_order_is_decided_in_this_method": false}, "notes_on_the_results": {"notes": ["Spin–orbit coupling is added to the collinear state by second variation. In r²SCAN the spin moments within atomic spheres are Cr 1.95, Ti 0.07, N1 −0.10, N2 −0.09 μB.", "The easiest direction is [0.19 0 1]. Spins along b cost 0.115 meV per magnetic atom more, and along [1 0 0.14], the hardest, 0.116. The barrier between the first two is K = 0.243 MJ/m³, to within about 0.002 from the k-points and how they are summed.", "In meV per magnetic atom, the energy along b less that along [0.19 0 1] is made of +0.138 from spin–orbit coupling in second variation with smearing, +0.002 from removing the smearing and −0.025 from the dipolar fields between the atoms (without a sample's shape). Half the change in each element's spin–orbit energy is Mg +0.000, Cr +0.137, Ti −0.005, N +0.006. That splits what two elements cause together equally between them, and would add up to the first part if second order were exact.", "Orbital moments are means over a site's atoms, projected on orthogonalised (Löwdin) atomic orbitals, in second variation, and positive where parallel to the atom's spin.", "The dipolar part is summed over the spin density of the run without spin–orbit coupling. It leaves out each atom's field on itself, taking an atom to be all the points that lie nearest to it. With touching spheres as the atoms, it would be −0.023 meV per magnetic atom, in place of −0.025.", "In its projected form, r²SCAN sees the spin density only along the direction that is being tested, so a tilt of the spins away from that direction has no exchange field.", "The finest k-mesh has 4,320 points. The directions' energies are summed on it by tetrahedra, which have no smearing but converge more slowly with the k-mesh. The density, the spin and orbital moments and the elements' shares have a Gaussian smearing of 0.1 eV. The PAW data and the cutoff, of 561 eV, are the defaults of the DFT code.", "The remaining notes are on the crystal's structure and ground state.", "The magnetic order is undecided, since the lowest states are too close to rank with confidence.", "Without a U, r²SCAN may turn an insulating nitride with moments into a metal: in our tests HSE06 opened a gap of over 0.3 eV in 12 of 40 such metals."]}, "run_times": {"this_property": ["r²SCAN single point (8 atoms, 540 k-points, spin-polarised): 32 s on 4 vCPUs (Intel Xeon).", "NumPy and SciPy, dipolar sum over the spin density: 4 s on 4 vCPUs (Intel Xeon).", "r²SCAN single point with force-theorem magnetic anisotropy, continued from the converged state (8 atoms, 540 k-points, 4,320-point k-mesh for the non-self-consistent bands, spin-polarised): 4.7 min on 4 vCPUs (Intel Xeon).", "Together these used 21 vCPU-minutes."]}}